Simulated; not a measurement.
{"formula": "Pb3SnSe4", "space_group": "P4/mmm", "property": "Mössbauer parameters", "of": {"nucleus": "119Sn"}, "method": {"name": "r²SCAN+rVV10", "program": "dft", "known_error": "These runs use's own PAW data, which differ from the ground state's."}, "notes": ["The parameters are for atoms at rest. Velocities are for the γ ray of 23.87 keV. The splitting has the sign of eQVzz, for the excited level's tabulated quadrupole moment Q of −132 mb (Stone, IAEA, INDC(NDS)-0833, 2021).", "The isomer shift is against CaSnO₃ or SnO₂, from the density at the nucleus by a straight line that is fitted to the measured shifts of 27 sites. How well it ranks similar crystals hasn't been tested.", "Spin–orbit coupling is left out, which can move the gradients at and beside Pb and Sn. In our tests it moved some heavy elements' by next to nothing, and Bi's in Bi₂Se₃ by over half."], "caution": "The crystal's structure or ground state is in some doubt; see the notes after the results.", "structure": {"cell": {"a": 4.317, "c": 12.208}, "sites": [["Pb", "1a", 0, 0, 0], ["Pb", "2h", 0.5, 0.5, 0.2512], ["Sn", "1b", 0, 0, 0.5], ["Se", "1c", 0.5, 0.5, 0], ["Se", "1d", 0.5, 0.5, 0.5], ["Se", "2g", 0, 0, 0.2538]], "relaxed_in": "r²SCAN+rVV10", "starting_structure": "a calculated one from the Alexandria database"}, "values": {"sites": {"Sn": {"isomer_shift_mm_per_s": 3.75, "quadrupole_splitting_mm_per_s": 0.03, "Vzz_1e21_V_per_m2": -0.31, "asymmetry": 0, "Vzz_axis": "along c (towards a neighbouring Se)"}}}, "ground_state": {"method": "r²SCAN+rVV10", "program": "dft", "energy_above_hull_meV_per_atom": 15, "magnetic_order": "none"}, "notes_on_the_results": {"notes": ["By Löwdin's projections in the DFT code, Sn's valence shell holds 1.90 s and 1.71 p electrons, of which the p orbital along the axis of Vzz holds 0.57 electrons, and the two across it 0.57 each on average. These counts move charge from anions to cations, so they compare only between sites with like neighbours, and to about 0.03 electron. In our tests an imbalance of under 0.2 electron followed the gradient poorly. In a few test crystals an s electron was worth about +3.6 mm/s of shift, and a p electron −0.4.", "The remaining notes are on the crystal's structure and ground state.", "The ground state's bands, in r²SCAN+rVV10, touch or overlap only slightly, and that functional can close a real gap."]}, "run_times": {"this_property": ["r²SCAN+rVV10 single point with electric field gradients (8 atoms, 1,800 k-points): 2.4 min on 4 vCPUs (Intel Xeon).", "r²SCAN+rVV10 single point with electric field gradients on a coarser k-mesh as a check (8 atoms, 864 k-points): 30 s on 4 vCPUs (Intel Xeon).", "r²SCAN+rVV10 single point (8 atoms, 243 k-points): 10 s on 4 vCPUs (AMD EPYC).", "Together these used 12 vCPU-minutes."]}}